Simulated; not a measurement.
{"material": "amorphous SiO₂/largely crystalline HfO₂ with an oxide layer of Tl", "family": "dipole layers between amorphous silica and largely crystalline hafnia", "design": {"dopant": "Tl", "codopant": null, "share": 50}, "added_cations_1e14_per_cm2": {"Tl": 7.26}, "method": "Learned potentials made this structure. NEP89 quenched the two films, and PET-MAD relaxed them, and then, with every mass set to 25 u, melted the middle of the stack at 5000 K, held it at 3200 K for 4.5 ps, cooled it to 1400 K in 9 ps and then to 100 K, and relaxed it. r²SCAN at 500 eV (PAW, Γ point, dipole correction) then relaxed it for up to 12 steps, towards 0.12 eV/Å. Atoms tagged 0 stayed where the potentials put them, and those tagged 2 moved as one body. The undoped stacks' and crystalline oxides' values were calculated beforehand in the DFT code, with the same PAW files. A threshold shift is the vacuum step of a blank, which is the same stack with a layer of HfO₂, less this stack's.", "check_against_measurements": "This method missed its check: for six elements, differences between mean shifts were 0.32 V off, where 0.25 was allowed and predicting no change gives 0.44. That supports a large change's direction, and not its size. The other quantities are unchecked. No measured shift was compared for Tl.", "limits": "There is no silicon channel, gate metal or fixed charge, and the layer was put at the interface by hand. The potentials have no explicit long-range electrostatics. PET-MAD's energies favour large dipoles more than r²SCAN's do, so it probably exaggerates differences between layers. The slab's free faces can set its gap. The melt's height is fixed by an assumed volume for each oxide, which the added thickness mostly repeats.", "note": "This is one small glass. Its step scatters from glass to glass by 0.6 to 1.2 V, depending on the layer, so only the mean of many is a prediction. A state's shares are as the DFT code divides it among the atoms, and another division would give other shares.", "zero_of_the_shifts": "The blank only adds HfO₂ to HfO₂, which should shift nothing, yet its vacuum step lies 0.26 ± 0.05 V from that of the stack with no layer, for an unknown cause. So the zero of these shifts is unsure by about that much, and those from the blank were mostly more negative than the measured ones.", "threshold_shift_of_all_cells_V": {"mean": -1.111, "standard_error": 0.082, "cells": 122, "mean_from_the_stack_with_no_layer": -0.859}, "r2SCAN": {"vacuum_step_hafnia_less_silica_eV": -0.836, "slab_gap_eV": 3.465, "highest_filled_state_shares": {"O": 0.65, "Si": 0.0, "Hf": 0.03, "Tl": 0.31}, "lowest_empty_state_shares": {"O": 0.29, "Si": 0.01, "Hf": 0.08, "Tl": 0.62}, "threshold_shift_V": -0.808, "largest_force_left_eV_per_angstrom": 0.104, "dopants": {"Tl": {"effective_coordination_number": 3.33, "oxygen_bond_angstrom": 2.592, "share_of_its_oxygens_on_Si": 0.54, "share_of_its_oxygens_on_Hf": 0.71}}, "Si_O_Si_bridges": 45, "oxygens_on_one_Si": 7, "O_O_bonds": 0}, "structure_from_the_learned_potentials": {"cell_angstrom": [10.5, 10.5, 29.0], "elements": "O O O O O O Si Si Si O O O Si O Si Si Si Si O O O O O Si O O O Si O O Si O O O Si O O O Si O O Si O O O O O Si Si O Si O O O O O Si O O Si O Si O Si Si Si O O Si O O O O Hf Hf O Hf Hf O O Hf O O O Hf O O O O O O O Hf O Hf O O O O O Hf Hf O O O Hf Hf Hf O Hf O Hf O O O Hf O Hf O O O O O Hf O O O O O Hf O O Hf O Hf O O O Hf O O Hf Hf O Tl O O Tl Tl O Tl Tl Tl Tl Tl O", "tags": "110011000000110100011000011101011011011011000001000010111000010101010111122221121222212121222121212221222112111121121212212111122212111111112212111111111111", "positions_angstrom": [[0.673, 5.253, 11.981], [2.878, 5.578, 10.468], [2.245, 6.961, 5.955], [9.739, 0.756, 5.168], [0.535, 1.357, 10.988], [6.958, 10.27, 10.353], [4.377, 3.445, 6.736], [8.325, 4.834, 6.516], [2.793, 5.748, 6.883], [3.972, 4.904, 6.104], [1.731, 2.239, 8.806], [9.006, 8.667, 5.496], [3.47, 9.422, 11.204], [9.306, 10.119, 11.651], [6.05, 4.673, 8.744], [7.756, 0.365, 11.973], [5.438, 9.182, 6.572], [8.047, 7.608, 6.293], [8.058, 1.578, 6.939], [2.241, 3.262, 11.311], [3.717, 8.0, 10.424], [2.16, 9.079, 7.705], [0.265, 2.458, 6.745], [9.608, 6.411, 8.527], [4.755, 3.789, 8.296], [6.912, 3.991, 9.934], [2.38, 9.423, 15.901], [0.346, 10.281, 11.106], [3.973, 8.956, 5.897], [8.628, 4.293, 11.885], [6.451, 1.424, 6.816], [7.265, 1.946, 11.557], [3.196, 5.131, 13.006], [10.213, 9.863, 7.375], [9.902, 4.814, 11.048], [10.465, 3.689, 10.032], [1.187, 9.284, 5.298], [5.428, 6.038, 9.49], [5.56, 8.863, 13.421], [9.506, 5.06, 7.629], [9.449, 6.072, 10.097], [2.269, 4.852, 11.764], [5.422, 9.258, 8.215], [1.712, 4.614, 7.355], [3.032, 2.526, 6.622], [6.487, 8.022, 6.166], [5.645, 2.652, 6.104], [3.871, 6.561, 9.689], [9.346, 2.083, 6.079], [3.34, 6.514, 8.196], [2.411, 8.58, 6.169], [6.914, 4.845, 7.363], [1.884, 9.771, 11.63], [8.411, 7.38, 7.902], [0.326, 9.429, 9.768], [8.369, 0.936, 13.474], [1.166, 2.628, 10.265], [0.404, 7.352, 8.298], [8.251, 6.157, 5.579], [1.647, 2.975, 7.377], [6.047, 0.08, 6.013], [8.259, 1.566, 14.918], [5.942, 1.275, 8.349], [7.147, 3.593, 11.534], [10.173, 9.781, 5.754], [5.69, 10.474, 9.345], [8.738, 3.546, 5.595], [4.274, 0.015, 10.254], [0.667, 8.96, 8.319], [6.029, 4.204, 12.525], [9.712, 2.108, 15.498], [6.79, 9.716, 12.77], [5.532, 7.117, 19.862], [2.138, 4.466, 22.3], [9.135, 4.46, 22.306], [0.386, 0.324, 22.008], [0.391, 7.049, 23.401], [7.278, 8.238, 19.67], [7.065, 9.266, 18.002], [7.389, 5.575, 22.021], [3.95, 8.428, 16.242], [7.389, 0.326, 22.015], [5.64, 5.905, 23.832], [0.37, 3.046, 21.817], [3.887, 1.796, 23.401], [5.199, 1.59, 16.855], [2.136, 0.656, 23.818], [7.246, 2.847, 15.068], [5.635, 3.094, 23.785], [2.191, 9.344, 20.066], [2.146, 8.349, 23.764], [3.905, 8.298, 21.812], [0.382, 1.797, 23.4], [10.355, 3.151, 17.833], [3.896, 7.051, 23.4], [4.362, 3.776, 14.957], [9.142, 8.346, 23.778], [9.101, 9.17, 20.128], [2.142, 5.909, 23.824], [2.13, 3.096, 23.767], [5.641, 9.711, 22.296], [5.943, 0.434, 18.28], [9.138, 0.651, 23.826], [3.891, 0.326, 22.006], [5.646, 8.347, 23.776], [7.294, 3.145, 19.676], [9.454, 1.317, 17.443], [5.641, 4.46, 22.308], [7.004, 4.055, 17.912], [3.864, 3.155, 19.64], [7.788, 1.502, 18.595], [5.757, 3.422, 16.304], [5.633, 0.651, 23.824], [5.402, 9.155, 15.019], [2.149, 4.315, 20.183], [7.385, 1.797, 23.408], [5.494, 1.899, 19.654], [9.137, 9.71, 22.299], [3.973, 7.143, 17.93], [9.144, 5.904, 23.83], [3.895, 3.047, 21.819], [10.467, 10.068, 17.557], [3.893, 5.573, 22.016], [4.035, 8.482, 19.556], [9.138, 4.056, 20.153], [5.69, 4.44, 20.141], [4.308, 4.17, 17.932], [9.129, 3.094, 23.784], [7.383, 3.044, 21.823], [2.139, 9.715, 22.292], [4.27, 9.725, 17.966], [0.388, 5.572, 22.015], [5.728, 5.752, 18.297], [2.35, 1.984, 19.112], [0.328, 9.862, 19.468], [7.644, 6.611, 18.572], [10.231, 1.201, 19.573], [5.777, 7.259, 13.231], [0.63, 3.003, 19.653], [7.978, 0.504, 16.135], [0.385, 8.297, 21.815], [7.394, 7.051, 23.407], [4.844, 5.609, 14.114], [7.395, 8.295, 21.818], [4.446, 2.206, 12.971], [5.665, 9.65, 20.15], [5.86, 5.597, 16.12], [2.395, 5.075, 16.498], [7.266, 7.622, 10.901], [4.189, 9.34, 12.652], [2.606, 1.368, 16.472], [9.965, 6.067, 18.892], [7.919, 8.457, 15.896], [0.517, 9.387, 14.607], [9.27, 4.557, 15.745], [3.613, 6.81, 15.106]]}, "structure_after_r2SCAN": {"cell_angstrom": [10.5, 10.5, 29.0], "elements": "O O O O O O Si Si Si O O O Si O Si Si Si Si O O O O O Si O O O Si O O Si O O O Si O O O Si O O Si O O O O O Si Si O Si O O O O O Si O O Si O Si O Si Si Si O O Si O O O O Hf Hf O Hf Hf O O Hf O O O Hf O O O O O O O Hf O Hf O O O O O Hf Hf O O O Hf Hf Hf O Hf O Hf O O O Hf O Hf O O O O O Hf O O O O O Hf O O Hf O Hf O O O Hf O O Hf Hf O Tl O O Tl Tl O Tl Tl Tl Tl Tl O", "tags": "110011000000110100011000011101011011011011000001000010111000010101010111122221121222212121222121212221222112111121121212212111122212111111112212111111111111", "positions_angstrom": [[0.725, 5.245, 11.995], [2.9, 5.605, 10.486], [2.245, 6.961, 5.955], [9.739, 0.756, 5.168], [0.591, 1.354, 11.018], [7.01, 10.276, 10.287], [4.377, 3.445, 6.736], [8.325, 4.834, 6.516], [2.793, 5.748, 6.883], [3.972, 4.904, 6.104], [1.731, 2.239, 8.806], [9.006, 8.667, 5.496], [3.527, 9.421, 11.208], [9.348, 10.068, 11.513], [6.05, 4.673, 8.744], [7.833, 0.348, 11.873], [5.438, 9.182, 6.572], [8.047, 7.608, 6.293], [8.058, 1.578, 6.939], [2.289, 3.262, 11.287], [3.76, 8.014, 10.404], [2.16, 9.079, 7.705], [0.265, 2.458, 6.745], [9.608, 6.411, 8.527], [4.755, 3.789, 8.296], [6.958, 3.993, 9.897], [2.624, 9.3, 15.798], [0.418, 10.274, 11.109], [3.973, 8.956, 5.897], [8.682, 4.276, 11.868], [6.451, 1.424, 6.816], [7.311, 1.938, 11.502], [3.285, 5.048, 13.002], [10.213, 9.863, 7.375], [9.96, 4.815, 11.052], [10.503, 3.687, 10.035], [1.187, 9.284, 5.298], [5.437, 6.032, 9.485], [5.688, 8.818, 13.323], [9.506, 5.06, 7.629], [9.498, 6.07, 10.1], [2.328, 4.838, 11.776], [5.422, 9.258, 8.215], [1.712, 4.614, 7.355], [3.032, 2.526, 6.622], [6.487, 8.022, 6.166], [5.645, 2.652, 6.104], [3.886, 6.571, 9.684], [9.346, 2.083, 6.079], [3.34, 6.514, 8.196], [2.411, 8.58, 6.169], [6.914, 4.845, 7.363], [1.955, 9.777, 11.66], [8.411, 7.38, 7.902], [0.467, 9.439, 9.771], [8.531, 0.89, 13.325], [1.196, 2.622, 10.274], [0.404, 7.352, 8.298], [8.251, 6.157, 5.579], [1.647, 2.975, 7.377], [6.047, 0.08, 6.013], [8.54, 1.509, 14.771], [5.942, 1.275, 8.349], [7.216, 3.577, 11.487], [10.173, 9.781, 5.754], [5.71, 10.472, 9.332], [8.738, 3.546, 5.595], [4.317, 0.024, 10.26], [0.667, 8.96, 8.319], [6.104, 4.212, 12.466], [10.04, 1.966, 15.282], [6.883, 9.703, 12.675], [5.928, 7.03, 19.663], [2.533, 4.362, 22.084], [9.53, 4.356, 22.09], [0.781, 0.22, 21.793], [0.787, 6.945, 23.186], [7.672, 8.14, 19.459], [7.451, 9.157, 17.788], [7.784, 5.471, 21.806], [4.195, 8.323, 16.134], [7.784, 0.222, 21.799], [6.036, 5.802, 23.617], [0.766, 2.942, 21.602], [4.283, 1.692, 23.185], [5.53, 1.501, 16.66], [2.531, 0.552, 23.602], [7.581, 2.826, 14.913], [6.03, 2.99, 23.57], [2.58, 9.269, 19.863], [2.542, 8.245, 23.549], [4.3, 8.194, 21.597], [0.778, 1.694, 23.184], [10.684, 3.054, 17.621], [4.291, 6.947, 23.185], [4.601, 3.689, 14.851], [9.537, 8.243, 23.562], [9.487, 9.079, 19.913], [2.537, 5.806, 23.608], [2.525, 2.992, 23.552], [6.037, 9.607, 22.081], [6.328, 0.338, 18.06], [9.533, 0.547, 23.61], [4.286, 0.222, 21.791], [6.041, 8.244, 23.56], [7.669, 3.054, 19.46], [9.809, 1.215, 17.252], [6.036, 4.356, 22.093], [7.354, 3.964, 17.702], [4.238, 3.05, 19.438], [8.177, 1.392, 18.446], [6.062, 3.341, 16.139], [6.028, 0.547, 23.608], [5.634, 9.073, 14.925], [2.533, 4.213, 19.971], [7.78, 1.693, 23.192], [5.87, 1.802, 19.434], [9.532, 9.606, 22.083], [4.28, 7.037, 17.804], [9.54, 5.8, 23.614], [4.291, 2.943, 21.604], [10.791, 9.951, 17.354], [4.288, 5.469, 21.8], [4.412, 8.388, 19.384], [9.528, 3.967, 19.931], [6.066, 4.348, 19.934], [4.67, 4.087, 17.749], [9.524, 2.99, 23.568], [7.779, 2.94, 21.607], [2.535, 9.611, 22.077], [4.647, 9.628, 17.783], [0.783, 5.468, 21.8], [6.083, 5.668, 18.125], [2.729, 1.908, 18.854], [0.713, 9.757, 19.258], [8.017, 6.503, 18.363], [10.645, 1.104, 19.351], [5.902, 7.226, 13.064], [0.994, 2.921, 19.434], [8.236, 0.47, 15.999], [0.781, 8.193, 21.6], [7.789, 6.947, 23.192], [5.064, 5.528, 14.001], [7.79, 8.192, 21.602], [4.481, 2.169, 12.873], [6.071, 9.555, 19.938], [6.147, 5.527, 15.905], [2.675, 4.949, 16.358], [7.32, 7.633, 10.826], [4.278, 9.31, 12.638], [2.955, 1.278, 16.29], [10.335, 5.971, 18.635], [8.163, 8.394, 15.646], [0.774, 9.288, 14.535], [9.602, 4.449, 15.506], [3.832, 6.719, 15.009]]}, "run_times": ["melt and quench of 2 cells with the learned potential PET-MAD, 64 runs (156 atoms): 1,839 to 5,260 s each on 4 vCPUs (AMD EPYC, Intel Xeon).", "r²SCAN relaxation, 122 runs (156 atoms): 89 to 1,435 s each on 16 vCPUs (AMD EPYC, Intel Xeon).", "HSE06 single point, 4 runs (156 atoms): 441 to 870 s each on 16 vCPUs (AMD EPYC, Intel Xeon)."]}